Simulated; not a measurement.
{"formula": "Fe3O4", "space_group": "Imma", "property": "surface energy and work function", "of": {"face": "(1 1 0)", "terminations": ["Fe, with Fe2O4 at 1.04 Å beneath it as cut", "Fe2O4, with Fe at 1.04 Å beneath it as cut"]}, "method": {"name": "r²SCAN on a slab", "program": "dft", "known_error": "In our r²SCAN tests on four faces of Fe and Ni, work functions were 0.25 to 1.0 eV too low, and Fe's mean surface energy matched measurement; other magnets' are untested."}, "notes": ["The slab was started in the crystal's magnetic order, and no other was tried at the face.", "The surface stress is rough: in our test on one face of a metal, it went from 0.8 to 1.9 N/m with the mesh and the thickness.", "The moments are sizes, for each element's outermost atoms, however deep those lie. Each is within a sphere whose radius is about 0.4 of its atom's shortest bond, so a change in that bond at the face changes the value by that alone.", "The cut breaks 17.2 Fe–O (1.87 to 2.05 Å) bonds per nm², for the two new faces together.", "The slab's two sides differ, so its energy and stress are their means, and any pair of numbers is in the order of the terminations.", "The slab's atoms weren't shaken in DFT, so any distortion that orders the orbitals at the face may have been missed. In our tests with a U on six faces whose ions have a choice of orbitals, shaking lowered two surface energies, by 12 and 23%.", "The slab is bare and stoichiometric. A learned potential (PET-OMat) chose its cut and starting positions, from which r²SCAN relaxed it, with its middle held. A reconstruction may have been missed, and no other thickness was tried.", "The remaining notes are on the crystal's structure and ground state.", "Without a U, r²SCAN can turn an insulating oxide or halide with moments into a metal.", "r²SCAN can give a metal moments that are too large, or that the real one lacks, and can choose the wrong order."], "caution": "Some of these results are doubtful; see the notes after them.", "structure": {"cell": {"a": 5.858, "b": 5.96, "c": 8.372}, "sites": [["Fe", "4a", 0, 0, 0], ["Fe", "4c", 0.25, 0.25, 0.25], ["Fe", "4e", 0, 0.25, 0.6255], ["O", "8h", 0, 0.0092, 0.2479], ["O", "8i", 0.238, 0.25, 1.0051]], "relaxed_in": "r²SCAN", "starting_structure": "a calculated one from the Materials Project", "slab": {"atoms": 42, "thickness_A": 12.5, "surface_cell": {"a": 5.91, "b": 5.91, "gamma": 90.1}}}, "values": {"mean_surface_energy_J_per_m2": 1.24, "work_function_eV": [3.72, 4.84], "mean_tensile_surface_stress_averaged_over_directions_N_per_m": 0.6, "outer_atoms_move_out_from_slab_middle_A": [{"Fe": -0.79}, {"O": -0.08, "Fe": -0.13}], "moment_within_spheres_of_topmost_atoms_μB": [{"Fe": 3.05}, {"Fe": 3.71}], "their_moment_within_spheres_in_the_crystal_μB": [{"Fe": 3.54}, {"Fe": 3.61}]}, "measured": ["Measured on Fe3O4 (magnetite, Fd-3m): work function 5.2 eV (approximate value).", "Measured on Fe3O4 (magnetite): work function 4.05 eV (single crystal, 4.2 K, photothreshold, cleaved natural crystal, below Verwey transition, photoemission threshold)."], "ground_state": {"method": "r²SCAN", "program": "dft", "energy_above_hull_meV_per_atom": 0, "magnetic_order": "ferrimagnetic"}, "notes_on_the_results": {"notes": ["Relaxing moves Fe atoms by up to 1.1 Å, so the values are of a face that has rearranged, and may no longer end as it was cut.", "In r²SCAN+U (U = 2.5 eV on Fe) the crystal has a gap of 0.46 eV. Here it's relaxed and cut without the U, since our slabs can't be started from the orbitals that it fills with one. The slab's d or f electrons may still have settled in other orbitals than the crystal's, which isn't checked directly.", "Another cut of this face gives 1.16 J/m²."]}, "run_times": {"this_property": ["The learned potential PET-OMat, first guess at the structure, which DFT may not use (14 atoms): 9 s on 4 vCPUs (AMD EPYC).", "The learned potential PET-OMat, screening and relaxations of candidate slabs, 3 runs (at most 96 atoms): from 2.5 min (1 face) to 4.3 min (12 faces) on 16 vCPUs, summing to 9.9 min.", "r²SCAN relaxation in a fixed cell, 6 runs (spin-polarised, cell with vacuum): from 25 min (42 atoms, 49 k-points, 6 steps) to 3.1 h (84 atoms, 28 k-points, 8 steps) on 16 vCPUs, summing to 9.8 h.", "r²SCAN single point, 8 runs (spin-polarised): from 3.0 min (14 atoms, 1,600 k-points) to 2.4 h (84 atoms, 49 k-points, cell with vacuum) on 16 vCPUs, summing to 3.8 h.", "r²SCAN single point, 4 runs (spin-polarised): from 4.3 min (28 atoms, 840 k-points) to 68 min (84 atoms, 60 k-points, cell with vacuum) on 32 vCPUs, summing to 96 min.", "Together these used 272 vCPU-hours.", "These runs were for 6 cuts of its faces together."]}}